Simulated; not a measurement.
{"series": "Splitting the dimer of LuZ3, in the gas", "what_changes": "the ligand Z", "about": "These values are gathered from the members' own records, and the series may have further members that aren't given here. A pair of members is compared in the methods that have both. The methods disagree on it if two put it in opposite orders, each by more than any stated margin, and it's otherwise too close to tell if one is within that margin. Signs are counted likewise. A percentage is null where the mean size is within the margin. Agreement between methods doesn't show that they're right.", "quantities": [{"quantity": "the reaction's enthalpy at 298 K, in kJ/mol", "methods_and_checks": ["Single points, in Gaussian bases, on PBE0-D3(BJ) structures, with shared vibrational and spin–orbit terms. CCSD(T) is in a triple-zeta basis, with MP2's correction to quadruple zeta. A member may never have been made. The check that follows covers only the members that are marked as within it. On 20 measured enthalpies of splitting dimers (halides of Li, Na, K, Al, Ga, In, Sn and Fe, and Al2Me6), ωB97M-V is off by a mean of 5 kJ/mol (3.1%), and passes the marks that were set beforehand."], "members": [{"member": "LuH3 (Z = H)", "note": "The dimer is bridged by 4 H.", "ωB97M-V": 245.2, "PBE0-D3(BJ)": 268.2, "r²SCAN-D4": 285.2, "ωB97M(2)": 264.5, "CCSD(T)": 260.8}, {"member": "LuMe3 (Z = Me)", "note": "The dimer is bridged by 2 Me.", "ωB97M-V": 224.4, "PBE0-D3(BJ)": 219.2, "r²SCAN-D4": 227.4, "ωB97M(2)": 231.1, "CCSD(T)": 231.4}, {"member": "LuEt3 (Z = Et)", "note": "The dimer is bridged by 2 Et.", "ωB97M-V": 225.5, "PBE0-D3(BJ)": 220.1, "r²SCAN-D4": 211.5, "ωB97M(2)": 227.2}, {"member": "LuF3 (Z = F)", "note": "The dimer is bridged by 2 F.", "ωB97M-V": 270.7, "PBE0-D3(BJ)": 262.7, "r²SCAN-D4": 276.3, "ωB97M(2)": 274.4, "CCSD(T)": 277.1}, {"member": "LuCl3 (Z = Cl)", "note": "The dimer is bridged by 2 Cl.", "ωB97M-V": 219.5, "PBE0-D3(BJ)": 217.5, "r²SCAN-D4": 224.3, "ωB97M(2)": 228.8, "CCSD(T)": 226.8}, {"member": "LuBr3 (Z = Br)", "note": "The dimer is bridged by 2 Br.", "ωB97M-V": 209.6, "PBE0-D3(BJ)": 209.7, "r²SCAN-D4": 213.3, "ωB97M(2)": 220.0, "CCSD(T)": 219.1}, {"member": "LuI3 (Z = I)", "note": "The dimer is bridged by 2 I.", "ωB97M-V": 201.5, "PBE0-D3(BJ)": 203.8, "r²SCAN-D4": 201.1, "ωB97M(2)": 212.1, "CCSD(T)": 210.1}, {"member": "Lu(NH2)3 (Z = NH2, amido)", "note": "The dimer is bridged by 4 NH2.", "ωB97M-V": 285.2, "PBE0-D3(BJ)": 272.0, "r²SCAN-D4": 278.7, "ωB97M(2)": 297.1, "CCSD(T)": 296.3}, {"member": "Lu(NMe2)3 (Z = NMe2, dimethylamido)", "note": "The dimer is bridged by 2 NMe2.", "ωB97M-V": 279.6, "PBE0-D3(BJ)": 271.6, "r²SCAN-D4": 276.0, "ωB97M(2)": 283.4}, {"member": "Lu(NEtMe)3 (Z = NEtMe, ethylmethylamido)", "note": "The dimer is bridged by 2 NEtMe.", "ωB97M-V": 264.8, "PBE0-D3(BJ)": 255.1, "r²SCAN-D4": 244.1, "ωB97M(2)": 264.0}, {"member": "Lu(NEt2)3 (Z = NEt2, diethylamido)", "note": "The dimer is bridged by 2 NEt2.", "ωB97M-V": 251.5, "PBE0-D3(BJ)": 240.7, "r²SCAN-D4": 228.3, "ωB97M(2)": 248.7}, {"member": "Lu(OH)3 (Z = OH, hydroxo)", "note": "The dimer is bridged by 2 OH.", "ωB97M-V": 290.3, "PBE0-D3(BJ)": 285.2, "r²SCAN-D4": 296.2, "ωB97M(2)": 296.7, "CCSD(T)": 298.0}, {"member": "Lu(OMe)3 (Z = OMe, methoxo)", "note": "The dimer is bridged by 2 OMe.", "ωB97M-V": 280.5, "PBE0-D3(BJ)": 273.7, "r²SCAN-D4": 283.1, "ωB97M(2)": 287.2, "CCSD(T)": 289.7}, {"member": "Lu(OEt)3 (Z = OEt, ethoxo)", "note": "The dimer is bridged by 2 OEt.", "ωB97M-V": 302.2, "PBE0-D3(BJ)": 294.0, "r²SCAN-D4": 303.4, "ωB97M(2)": 306.9}, {"member": "Lu(OiPr)3 (Z = OiPr, isopropoxo)", "note": "The dimer is bridged by 2 OiPr.", "ωB97M-V": 317.0, "PBE0-D3(BJ)": 308.7, "r²SCAN-D4": 315.2, "ωB97M(2)": 319.4}, {"member": "Lu(OtBu)3 (Z = OtBu, tert-butoxo)", "note": "The dimer is bridged by 2 OtBu.", "ωB97M-V": 333.6, "PBE0-D3(BJ)": 324.0, "r²SCAN-D4": 329.7, "ωB97M(2)": 334.0}], "agreement": {"margin": 4.0, "all methods": {"on_each_member's_sign": {"agree": 16, "disagree": 0}, "on_each_pair's_order": {"agree": 102, "disagree": 7, "too_close_to_tell": 11}}, "PBE0-D3(BJ) against ωB97M-V": {"on_each_member's_sign": {"agree": 16, "disagree": 0}, "on_each_pair's_order": {"agree": 109, "disagree": 3, "too_close_to_tell": 8}, "mean_difference": -4.68, "mean_absolute_difference_as_percent_of_the_mean_size": 3.0, "mean_absolute_difference_in_changes_between_members_as_percent_of_their_mean_size": 16.8}, "r²SCAN-D4 against ωB97M-V": {"on_each_member's_sign": {"agree": 16, "disagree": 0}, "on_each_pair's_order": {"agree": 103, "disagree": 7, "too_close_to_tell": 10}, "mean_difference": -0.456, "mean_absolute_difference_as_percent_of_the_mean_size": 3.4, "mean_absolute_difference_in_changes_between_members_as_percent_of_their_mean_size": 30.8}, "ωB97M(2) against ωB97M-V": {"on_each_member's_sign": {"agree": 16, "disagree": 0}, "on_each_pair's_order": {"agree": 113, "disagree": 1, "too_close_to_tell": 6}, "mean_difference": 5.9, "mean_absolute_difference_as_percent_of_the_mean_size": 2.4, "mean_absolute_difference_in_changes_between_members_as_percent_of_their_mean_size": 13.7}, "CCSD(T) against ωB97M-V": {"on_each_member's_sign": {"agree": 9, "disagree": 0}, "on_each_pair's_order": {"agree": 35, "disagree": 0, "too_close_to_tell": 1}, "mean_difference": 9.16, "mean_absolute_difference_as_percent_of_the_mean_size": 3.7, "mean_absolute_difference_in_changes_between_members_as_percent_of_their_mean_size": 7.3}}}]}